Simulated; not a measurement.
{"guest": "P", "face": "Ru(0001)", "about": "P on the face and between the atoms under it. That bears on whether it gathers at the face of a growing film of Ru, or is buried in it. The face was cut from the crystal with a = 2.71, c = 4.28 Å.", "coverage": "1 P atom in the cell, or 1.7 on each nm²", "method": "Plane-wave PAW DFT in VASP 6.6.1, with its usual datasets at 450 eV. rev-vdW-DF2 made the structures, from the proposals of the learned potential PET-MAD. RPBE, BEEF-vdW and r²SCAN+rVV10 are single points on those, with all lengths scaled to each one's own lattice. The face is an ideal one, in a small cell with no other defect, and energies are electronic unless they say otherwise. The slab is Ru54, 10.6 Å thick with its lowest 18 atoms held, in a cell of 0.57 nm² by 24.2 Å. Its k-mesh is 3×3 for structures and 4×4 shifted for energies, which are extrapolated from a Gaussian smearing of 0.2 eV, and have a dipole correction. The slab's runs have no spin, and each state was tested for a magnet from one start in rev-vdW-DF2. Against rev-vdW-DF2's, lengths are +0.9% in RPBE, +0.8% in BEEF-vdW, -0.3% in r²SCAN+rVV10. A depth is measured from the surface that a ball of radius 4 Å traces as it rolls over the film's nuclei. An atom is on the face where that is negative, shallow down to 2.15 Å, and deep from there to 4.3 Å.", "search": "PET-MAD relaxed 46 starts of the atom, on the face and under it, and found 5 minima that leave the other atoms on their sites. DFT relaxed the lowest few of each zone, and also started in up to three shallow holes where PET-MAD has no minimum. A zone's state is the lowest that ended there. Any structure in which whole planes of the film had slid was set aside, even if lower, since these values are for the unfaulted film. PET-MAD then tried 41 bands between near minima, and 48 pushes of the atom. A top is the highest saddle that DFT converged on the lowest route that was found between two states, and was followed down on both sides. A route may begin at any site on the face whose depth is less than −0.8 Å, since moves along the face are taken to be easier. A lower state or route may exist, and a hop this near the face needn't have the bulk's barrier.", "known_errors": ["Our check against measurements, mostly quoted ones, had only lone atoms in pure metals, with no halogen and only two on a lattice site. It added the interstitials' zero-point energies. For the deepest H's energy against the enthalpy of solution in the bulk, in 14 cases (H), rev-vdW-DF2 was off by a mean 0.11 eV (24% of their mean size), and by 21% in the changes between them, which met our mark. The first figure is 42% in RPBE, 52% in BEEF-vdW and 23% in r²SCAN+rVV10. For the face's state against the deepest, beside the enthalpy of segregation, in 15 cases (C, S, Si and H), rev-vdW-DF2 was off by a mean 0.29 eV (23% of their mean size), and by 56% in the changes between them, which missed our mark. The first figure is 25% in RPBE, 25% in BEEF-vdW and 30% in r²SCAN+rVV10. Those on a lattice site were off by 0.70 eV (50%) and 0.75 eV (79%), against measurements that we had marked beforehand as weak.", "For the barriers against measured ones, most of which are of diffusion in the bulk and were set beside the inner hop's, in 15 cases (C, H, N and O), rev-vdW-DF2 was off by a mean 0.24 eV (18% of their mean size), and by 34% in the changes between them, which missed our mark. The first figure is 17% in RPBE, 19% in BEEF-vdW and 19% in r²SCAN+rVV10.", "In random samples, the differences between a case's states and tops moved by a mean 0.01 eV (1% of their mean size) and at most 0.10 eV, in 174 cases, with two more k-points each way in rev-vdW-DF2. Lone atoms' formation energies then moved by a mean 0.01 eV (1% of their mean size) and at most 0.14 eV, in 171 cases. The Bader charges' grid wasn't tested.", "Our DFT code, a second code with its own datasets, differed on the energies between states and tops by a mean 0.02 eV (1% of their mean size) and at most 0.14 eV, in 122 cases, and in r²SCAN+rVV10 by a mean 0.02 eV (1% of their mean size) and at most 0.15 eV, in 122 cases. It didn't repeat the formation energies.", "On lattice sites, a larger slab moved those differences in rev-vdW-DF2 by a mean 0.11 eV (13% of their mean size) and at most 0.53 eV, in 18 cases, and the formation energies by a mean 0.09 eV (5% of their mean size) and at most 0.59 eV, in 20 cases.", "Between the atoms, a larger slab moved those differences in rev-vdW-DF2 by a mean 0.08 eV (4% of their mean size) and at most 0.37 eV, in 9 cases, and the formation energies by a mean 0.05 eV (4% of their mean size) and at most 0.20 eV, in 9 cases.", "With three times the starts, on the same potential, 1 of 119 states and 1 of 15 tops were new or over 0.05 eV lower."], "states": {"on the face": {"formation_energy_eV": {"from": "PH3 less 3/2 H2, in the gas", "rev-vdW-DF2": -2.25, "RPBE": -1.79, "BEEF-vdW": -2.05, "r²SCAN+rVV10": -2.28, "range": "0.49 eV, 23% of their mean size", "signs": "agree"}, "in_rev-vdW-DF2": {"depth_Å": -1.97, "height_over_the_clean_face's_outermost_atoms_Å": 1.66, "nearest_neighbours_Å": {"Ru": [2.31, 2.31, 2.31]}, "bader_charge_e": -0.09, "largest_move_of_a_film_atom_Å": 0.1, "strain_energy_of_the_film_without_its_guests_on_the_structures_mesh_eV": 0.18, "wavenumbers_cm-1": "225 228 341", "it_and_its_neighbours_Å": "P 0.00 0.00 1.66; Ru -1.43 -0.82 0.05; Ru 1.43 -0.82 0.05; Ru 0.00 1.65 0.05"}}, "shallow": "No minimum was found that leaves the other atoms on their sites. DFT's starts there ended 4 with one of the film's atoms moved by over 1.5 Å. The lowest structure at that depth, with one of the film's atoms moved by over 1.5 Å, lies +1.70 eV from the state on the face, in rev-vdW-DF2 on the structures' mesh.", "deep": {"formation_energy_eV": {"from": "PH3 less 3/2 H2, in the gas", "rev-vdW-DF2": 3.45, "RPBE": 3.51, "BEEF-vdW": 3.11, "r²SCAN+rVV10": 3.55, "range": "0.44 eV, 13% of their mean size", "signs": "agree"}, "energy_over_that_on_the_face_eV": {"rev-vdW-DF2": 5.7, "RPBE": 5.29, "BEEF-vdW": 5.16, "r²SCAN+rVV10": 5.82, "range": "0.66 eV, 12% of their mean size", "signs": "agree"}, "in_rev-vdW-DF2": {"depth_Å": 2.92, "height_over_the_clean_face's_outermost_atoms_Å": -2.94, "nearest_neighbours_Å": {"Ru": [2.08, 2.11, 2.12, 2.26, 2.27, 2.35]}, "bader_charge_e": 0.21, "largest_move_of_a_film_atom_Å": 0.56, "strain_energy_of_the_film_without_its_guests_on_the_structures_mesh_eV": 4.08, "wavenumbers_cm-1": "347 480 544", "it_and_its_neighbours_Å": "P 0.00 0.00 -2.94; Ru 1.20 0.67 -4.51; Ru -0.61 1.52 -1.61; Ru 1.02 -1.30 -1.63; Ru -1.80 0.59 -4.19; Ru -0.37 -1.87 -4.18; Ru -1.79 -1.05 -1.84"}}}, "run_times": ["rev-vdW-DF2 single points on a crystal at several volumes in VASP (2 atoms): 370 s on 16 vCPUs (AMD EPYC).", "RPBE single points on a crystal at several volumes in VASP (2 atoms): 45 s on 16 vCPUs (AMD EPYC).", "BEEF-vdW single points on a crystal at several volumes in VASP (2 atoms): 384 s on 16 vCPUs (AMD EPYC).", "r²SCAN+rVV10 single points on a crystal at several volumes in VASP (2 atoms): 132 s on 16 vCPUs (AMD EPYC).", "a search with the learned potential PET-MAD, 5 runs (54 to 55 atoms): 18 to 5,458 s each on 16 vCPUs (AMD EPYC, Intel Xeon).", "rev-vdW-DF2 relaxation of a slab in VASP, with the learned potential PET-MAD choosing the steps, 10 runs (54 to 55 atoms): 798 to 2,440 s each on 16 vCPUs (AMD EPYC).", "rev-vdW-DF2 single point on a slab in VASP, with Bader's charges by critic2, 5 runs (54 to 55 atoms): 583 to 1,321 s each on 16 vCPUs (AMD EPYC, Intel Xeon).", "RPBE, BEEF-vdW and r²SCAN+rVV10 single points on a slab in VASP, 4 runs (54 to 55 atoms): 3,000 to 5,050 s each on 16 vCPUs (AMD EPYC, Intel Xeon).", "rev-vdW-DF2 test for spin in VASP (54 atoms): 2,623 s on 16 vCPUs (AMD EPYC).", "rev-vdW-DF2 test for spin, force constants of a guest, and single point without it in VASP, 3 runs (55 atoms): 3,485 to 3,991 s each on 16 vCPUs (AMD EPYC).", "rev-vdW-DF2 search for a saddle in VASP, with the learned potential PET-MAD choosing the steps (55 atoms): 2,570 s on 16 vCPUs (AMD EPYC).", "rev-vdW-DF2 relaxations from a saddle's two sides in VASP, with the learned potential PET-MAD choosing the steps (55 atoms): 5,704 s on 16 vCPUs (Intel Xeon).", "rev-vdW-DF2 relaxation of a molecule, and its single points in four functionals, in VASP, 2 runs (2 to 4 atoms): 132 to 197 s each on 16 vCPUs (AMD EPYC)."]}